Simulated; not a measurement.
{"formula": "Tl5PS4Br2", "space_group": "Amm2", "property": "orbital make-up of the electronic states", "method": {"name": "r²SCAN+rVV10, with Löwdin's projections of the states", "program": "our DFT code", "known_error": "In our tests on 61 crystals, our DFT code and VASP agreed within 0.05 eV on a centre and 1 point on a share nine times in ten, but another choice of orbitals often changes a share by 10 to 60% of itself, and typically moves a centre by 0.1 eV, or by 0.3 for an early metal's d and 0.7 for a metal's p."}, "notes": ["Our DFT code projects the states on free atoms' orbitals, made orthogonal by Löwdin's method, and our own script averages over energy, so counts and shares are approximate.", "A shell's centre is the mean energy of the middle 80% of its filled states, over all its element's atoms, and its marks are the means around their 10% and 90% points. Its count includes its share of the bonds, so a formally empty shell has one too.", "Energies are from the valence-band top, and states are counted down to −17 eV. A shell may have gaps between its marks, so its centre is a mean and needn't be a level. Weight in a distant band can pull a mark far out, and the centre too.", "The shares of the highest filled and the lowest empty state are means over any states that are degenerate with them. Those within 0.3 eV can differ, since a flatter band nearby can outweigh that state.", "The rest of the states lies in shells that aren't named, such as most elements' outer s, or in no orbital, as between the atoms.", "These states are calculated without spin–orbit coupling, which would split Br 4p and Tl 6p.", "The remaining notes are on the crystal's structure and ground state.", "Without spin–orbit coupling, the gap in r²SCAN+rVV10 of a halide of Tl or Pb is typically about 10% too narrow.", "With spin–orbit coupling a gap in r²SCAN+rVV10 is usually too narrow, so it needn't be nearer the real one than the gap without."], "caution": "The crystal's structure or ground state is in some doubt; see the notes after the results.", "values": {"filled_shells": {"Tl 6s": {"electrons_per_atom": 1.9, "centre_eV": -4.27, "lower_mark_eV": -5.8, "upper_mark_eV": -0.9}, "Tl 6p": {"electrons_per_atom": 0.9, "centre_eV": null, "lower_mark_eV": null, "upper_mark_eV": -1.2}, "P 3p": {"electrons_per_atom": 2.8, "centre_eV": null, "lower_mark_eV": null, "upper_mark_eV": -4.2}, "S 3p": {"electrons_per_atom": 4.5, "centre_eV": -2.47, "lower_mark_eV": null, "upper_mark_eV": -0.6}, "Br 4p": {"electrons_per_atom": 5.3, "centre_eV": -2.23, "lower_mark_eV": -4.3, "upper_mark_eV": -0.9}}, "shares_within_0.3_eV_of_the_valence_band_top_percent": {"S 3p": 54, "Tl 6s": 23, "Br 4p": 19, "Tl 6p": 3, "the rest": 1}, "shares_within_0.3_eV_of_the_conduction_band_bottom_percent": {"Tl 6p": 64, "S 3p": 12, "Tl 6s": 5, "P 3p": 2, "Br 4p": 1, "the rest": 15}, "shares_of_the_highest_filled_state_percent": {"S 3p": 41, "Tl 6s": 33, "Br 4p": 24, "Tl 6p": 1, "the rest": 2}, "shares_of_the_lowest_empty_state_percent": {"Tl 6p": 70, "S 3p": 7, "P 3p": 4, "Tl 6s": 4, "Br 4p": 1, "the rest": 14}}, "structure": {"cell": {"a": 9.427, "b": 9.593, "c": 7.972}, "sites": [["Tl", "2a", 0, 0, 0], ["Tl", "8f", 0.268, 0.1849, 0.4226], ["P", "2b", 0.5, 0, -0.015], ["S", "4c", 0.3206, 0, 0.8393], ["S", "4e", 0.5, 0.1762, 0.1321], ["Br", "4d", 0, 0.2048, 0.6895]], "relaxed_in": "r²SCAN+rVV10", "starting_structure": "a calculated one from the Alexandria database"}, "ground_state": {"method": "r²SCAN+rVV10", "program": "our DFT code", "energy_above_hull_meV_per_atom": 50, "magnetic_order": "none"}, "notes_on_the_results": {"notes": ["Part of Tl 6p lies far down, among the s bands, which pull its lower mark down to −13.6 eV, and can pull its centre too, which comes out at −4.13 eV, so neither is given as a value.", "Part of P 3p lies far down, among the s bands, which pull its lower mark down to −13.0 eV, and can pull its centre too, which comes out at −7.69 eV, so neither is given as a value.", "Part of S 3p lies far down, among the s bands, which pull its lower mark down to −6.1 eV, so that isn't given as a value.", "The remaining notes are on the crystal's structure and ground state.", "The crystal's relaxation moved far from the starting structure."]}, "run_times": {"this_property": ["Our DFT code, r²SCAN+rVV10 single point with density of states (12 atoms, 48 k-points, 486-point k-mesh for the density of states): 48 s on 16 vCPUs (Intel Xeon)."]}}